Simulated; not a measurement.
{"formula": "BaH2TeO2F4", "space_group": "Pmn2_1", "property": "lattice thermal conductivity", "of": {"temperature_K": 300}, "method": {"name": "the phonons' Boltzmann equation with three-phonon, four-phonon and isotope scattering, and wave-like tunnelling between branches, on forces from r²SCAN", "program": "The DFT code, phono3py 4.13 and FourPhonon 1.3, with our own scripts for the force constants", "known_error": "In our tests near 300 K, some in PBEsol, crystals that were too anharmonic for this method or had imaginary modes came out at 0.3 to 4 times the measured value."}, "notes": ["The crystal is taken as perfectly ordered, and any mixing of its elements on one kind of site, as in a solid solution, would usually lower the conductivity, and greatly if their masses differ widely.", "Wavevectors q are in the reciprocal axes of the conventional cell.", "The values leave out spin–orbit coupling.", "The remaining notes are on the crystal's structure and ground state.", "The gap in r²SCAN is typically 20 to 30% too narrow, by our tests.", "With spin–orbit coupling a gap in r²SCAN is usually too narrow, so it needn't be nearer the real one than the gap without."], "caution": "Some of these results are doubtful; see the notes after them.", "values": {"conductivity_W_per_m_K": null}, "structure": {"cell": {"a": 8.236, "b": 7.057, "c": 4.697}, "sites": [["Ba", "2a", 0, -0.1439, 0], ["H", "4b", 0.2075, 0.4564, -0.0607], ["Te", "2a", 0, 0.3604, 0.3103], ["O", "4b", 0.1695, 0.5139, 0.1167], ["F", "2a", 0, 0.2376, -0.0657], ["F", "2a", 0, 0.6922, 0.5092], ["F", "4b", 0.1699, 0.1314, 0.3455]], "relaxed_in": "r²SCAN", "starting_structure": "a calculated one from the Open Quantum Materials Database"}, "ground_state": {"method": "r²SCAN", "program": "dft", "energy_above_hull_meV_per_atom": 38, "magnetic_order": "none"}, "notes_on_the_results": {"notes": ["The conductivity isn't settled, since the calculation gives its phonons a mean width of 10.3% of their frequencies, which is too wide for the method, whose limit is 8%. That width may be the method's error, since the crystal has stiff bonds, with phonons up to 3539 cm⁻¹, and where such bonds swing, as in a molecular ion, this method can overstate four-phonon scattering. Without four-phonon scattering, whose calculated rates are unsure once they are so high, the mean width would be 6.0%. The fitted force constants give no imaginary phonon.", "The solution itself came to 1.16 W/(m K), as a mean over directions. That and the figures below may be far off, and count as no values. In our tests, crystals that were too anharmonic mostly came out at 0.4 to 0.9 times their measured conductivities, but CuI at 4 times. The force constants were fitted to the forces in 70 randomly displaced supercells, with Born charges found by perturbation theory with r²SCAN.", "By direction, the solution came to 1.10 W/(m K) along a, 1.24 along b and 1.15 along c.", "The heat capacity is 2.24 MJ/(m³ K). In displacements as large as classical thermal motion's, the cubic forces are 19% of the harmonic ones. The strongest bonds set that figure, which says little of a loosely held atom. Over all the modes, most of which carry little heat, the phonons' widths are on average 10.3% of their frequencies, and would be 6.0% without four-phonon scattering. Four-phonon collisions make 17% of the scattering of those that carry the heat.", "Half of the heat is carried by phonons below 39 cm⁻¹, and nine tenths below 127, in a spectrum that reaches 3539 and whose widest gap runs from 1146 to 3464. Half is carried by free paths of over 6.4 nm, in modes that hold 1.2% of the heat capacity. Half is carried by phonons that are faster than 1.7 km/s, and half by those that live longer than 3.3 ps. These medians follow whichever modes still carry the heat, so more scattering can raise them.", "By frequency, in steps of 50 cm⁻¹ from zero, the shares of the heat are 64, 23, 5, 2, 1 and 1%, with 4% above 300. By branch, counted from the lowest at each wavevector, the first 6 carry 24, 27, 19, 4, 4 and 2%, and the other 54 together 20%.", "These are the 8 modes with the largest shares of the heat on this mesh of 315 wavevectors, each with its number of equivalent wavevectors, its frequency, speed and lifetime, and their joint share: branch 2 at q = (1/5, 1/7, 1/9), ×8, 29 cm⁻¹, 2.4 km/s, 5.9 ps, 2.8%; branch 2 at q = (0, 0, 1/9), ×2, 15 cm⁻¹, 1.8 km/s, 27 ps, 2.6%; branch 3 at q = (0, 1/7, 0), ×2, 28 cm⁻¹, 4.1 km/s, 6.0 ps, 2.2%; branch 2 at q = (0, 1/7, 1/9), ×4, 23 cm⁻¹, 2.2 km/s, 10 ps, 2.2%; branch 3 at q = (0, 0, 1/9), ×2, 28 cm⁻¹, 3.4 km/s, 7.1 ps, 2.2%; branch 2 at q = (1/5, 0, 0), ×2, 15 cm⁻¹, 1.9 km/s, 20 ps, 2.1%; branch 3 at q = (1/5, 0, 0), ×2, 31 cm⁻¹, 3.6 km/s, 5.3 ps, 2.0%; branch 3 at q = (0, 1/7, 1/9), ×4, 35 cm⁻¹, 3.3 km/s, 4.2 ps, 2.0%. The modes nearest Γ also stand for the longer waves that the mesh misses, so their shares, and those of the lowest frequencies, depend on the mesh. The four-phonon rates are sampled at random, so the lifetime and share of a mode that is scattered mostly that way can be far off.", "It would be 13% higher without four-phonon scattering, the same with one isotope of each element, and the same by relaxation times, which treat every collision as resisting the flow. Tunnelling between modes gives 43% of it, or 0.49 W/(m K), which is left out of the shares of the heat above. Our own correction for the longest sound waves, which phono3py's mesh samples poorly, gives 8% of the conductivity. In grains of 100 nm, whose walls scatter every phonon, it is 1.09 W/(m K), or 94% as much. That includes 0.49 W/(m K) of tunnelling, which was calculated again with the walls' scattering added to the modes' widths. Of the heat in those grains, tunnelling aside, half is carried below 41 cm⁻¹ and nine tenths below 136, and the lowest three branches carry 67%. With tunnelling, the conductivity within such a grain is 1.03 W/(m K) along a, 1.17 along b and 1.07 along c. Tunnelling isn't calculated again for the mean values without four-phonon scattering and with one isotope of each element, but is held at 0.49 W/(m K).", "By the fitted force constants, the lowest optical mode at Γ is 55 cm⁻¹, moving the atoms mostly along b, with 47% of its kinetic energy on Ba, 36% on Te and 11% on F; and the lowest mode of the waves that double the cell, at q = (0, 1/2, 0), is 27 cm⁻¹, moving the atoms mostly along c, with 47% of its kinetic energy on Ba, 29% on Te and 14% on F. Under 40 cm⁻¹ the fit can be off by tens of cm⁻¹, and can hide a weak instability. A mode can be low because its atoms are heavy, so these shares needn't show which atom is held most loosely.", "At 300 K its phonons are strongly damped. Heat then also shifts their frequencies, which is left out, and can change the value by a third or more. The widths and the four-phonon share may be too high, and the conductivity too low, since the crystal has stiff bonds, with phonons up to 3539 cm⁻¹, and where such bonds swing, as in a molecular ion, this method can overstate four-phonon scattering. Hydrogen's zero-point motion is large, and its effect on the force constants is left out. In our test, r²SCAN gave LiH 1.5 times its measured conductivity, and NaH 3 times a pressed pellet's.", "A separate calculation of its harmonic spectrum, by frozen waves, found no imaginary mode at its own wavevectors.", "The remaining notes are on the crystal's structure and ground state.", "The crystal's relaxation moved far from the starting structure."]}, "run_times": {"this_property": ["Drawing of randomly displaced supercells: 2 s on 4 vCPUs (AMD EPYC).", "r²SCAN single point, 58 runs: from 6 s (60 atoms, 6 k-points) to 34 s (100 atoms, 2×2×2 k-mesh) on 16 vCPUs (AMD EPYC), summing to 10 min.", "r²SCAN single point, 16 runs: from 14 s (60 atoms, 4 k-points) to 17 s (80 atoms, 2 k-points) on 4 vCPUs (AMD EPYC), summing to 4.1 min.", "r²SCAN DFPT permittivity and Born charges with their ground state (20 atoms, 54 k-points, further k-points of its own for the field's response): 16 s on 16 vCPUs (AMD EPYC).", "phono3py and FourPhonon, phonon Boltzmann transport with three-phonon scattering and randomly sampled four-phonon processes, after a fit of force constants to given forces (20 atoms, 315 three-phonon q-points): 4.5 min on 16 vCPUs (AMD EPYC).", "Together these used 4.3 vCPU-hours."]}}